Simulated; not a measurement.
{"material": "amorphous SiO₂ on SiGe₃", "family": "amorphous insulators on silicon, germanium and other cubic channels", "design": {"channel": "SiGe3", "host": "Si", "guest": "Si", "share": 0.5, "nitrogen": 0}, "what": "one periodic stack of amorphous SiO₂ and SiGe₃(001), with two interfaces", "formula": "Ge64O108Si70", "method": "A stack is periodic, with two abrupt interfaces on SiGe₃(001), and has no native oxide, interlayer, hydrogen or fixed charge. The insulator has just enough extra anions to take the electrons of the faces' cut bonds. The channel is an unstrained, ordered cell of eight atoms, and not a random alloy. The insulator was melted and quenched between the faces by the learned potential PET-MAD, with every mass set to 25 u, under restraints that keep the channel whole, its back bonds free of anions, the anions apart and the film unpolarised. Then r²SCAN relaxed it for up to about eight steps at one k-point, with the channel's inner planes held, and lined up the two sides by the potentials at their atoms. The insulator's edges are medians over 6 cells of the glass alone, which PET-MAD quenched and r²SCAN relaxed. They are from PBE0 with 1/ε∞ of exact exchange, in one snapshot of PET-MAD's zero-point and 300 K vibrations. The channel's edges are HSE06's at r²SCAN's lattice, with the valence edge raised as spin–orbit coupling raises r²SCAN's. The code is our DFT code, but for the channel's lattice and spin–orbit shift and the glass's ε∞, which are VASP's.", "check_against_measurements": {"summary": "This method failed its check, against internal photoemission from one group on 12 channels and photoemission from seven groups on silicon. Between channels, a change in the insulator's conduction edge over the channel's valence edge was 0.68 eV off (root mean square), where 0.5 was allowed and predicting no change gives 0.70. A change of insulator was 0.69 eV off for electrons, against 0.64, and 0.87 for holes, against 0.92. Without silica, both were about twice as far off as predicting no change. Against internal photoemission, the conduction edges of insulators other than silica lay 0.5 eV too low on silicon, on average, and 0.5 eV too high on germanium. Barriers for holes were 0.7 eV too high on average, and Al₂O₃'s and HfO₂'s on silicon 0.9 to 2.3 eV too high. Nine of the alloy channels weren't compared, SiGe among them. The channel's gap, which the barrier for electrons subtracts, is unchecked, as are the density, the permittivity and the bonds.", "properties": {}}, "caveats": ["The potential feels no long-range field, and it sets where the ions near the interface end up, and so the interface's dipole. Melting eight pairs again in r²SCAN moved their mean barriers by up to 0.7 eV, and the standard errors leave that out.", "A stack has a gap if r²SCAN gives it over 0.3 eV at its one k-point. The others are averaged in, and the mean is unsound if they are the majority.", "By our own rule, a cell is partly crystallised if its cations' strongest Bragg peak is over half a perfect crystal's. Glassy ones have 0.15 to 0.4 of it, and some lie between.", "The hybrid's gaps of these glasses can miss those of real films by about 2 eV either way. Silica's is 9.9 eV against a measured 8.9 (Afanas'ev and Stesmans, 2000)."], "this_stack": {"electron_barrier_ev": 3.728, "hole_barrier_ev": 5.284, "r2scan_gap_at_one_k_point_ev": 0.677}, "mean_of_all_stacks": {"electron_barrier_ev": 3.938, "hole_barrier_ev": 5.075, "percent_with_a_gap": 80.0}, "partly_crystallised": false, "strongest_bragg_peak_of_the_cations": 0.191, "mean_atom_of_the_channel_faces": {"bonds_to_insulator_anions": 2.0, "bonds_to_insulator_cations": 0.0, "bonds_along_the_face": 0.0, "share_with_under_four_bonds": 0.188}, "largest_force_left_ev_angstrom": 0.114, "quench_ps": 13.8, "structure_from_learned_potential": {"lattice_angstrom": [[11.229, 0.0, 0.0], [0.0, 11.229, 0.0], [0.0, 0.0, 33.716]], "sites_fractional": [["Ge", 0.973, 0.0457, 0.4187], ["Ge", 0.2893, 0.3292, 0.4171], ["Ge", 0.022, 0.5186, 0.4039], ["Ge", 0.2104, 0.7366, 0.4138], ["Ge", 0.4932, 0.9795, 0.4299], ["Ge", 0.7109, 0.1986, 0.4181], ["Ge", 0.5624, 0.4771, 0.4231], ["Ge", 0.7323, 0.729, 0.416], ["Ge", 0.3763, 0.1278, 0.3836], ["Ge", 0.3564, 0.6149, 0.3748], ["Ge", 0.8505, 0.1264, 0.3674], ["Ge", 0.8674, 0.6263, 0.3709], ["Si", 0.135, 0.3793, 0.368], ["Si", 0.1123, 0.8973, 0.3796], ["Si", 0.6472, 0.357, 0.3728], ["Si", 0.6249, 0.8786, 0.3782], ["Si", 0.247, 0.0068, 0.3374], ["Si", 0.2486, 0.4995, 0.3284], ["Si", 0.7396, 0.9885, 0.3316], ["Si", 0.7485, 0.4959, 0.3321], ["Ge", 0.9987, 0.2488, 0.3328], ["Ge", 0.0011, 0.761, 0.3351], ["Ge", 0.499, 0.2481, 0.3356], ["Ge", 0.4997, 0.7486, 0.337], ["Ge", 0.1264, 0.1236, 0.2914], ["Ge", 0.3736, 0.3764, 0.2914], ["Ge", 0.1264, 0.6236, 0.2914], ["Ge", 0.3736, 0.8764, 0.2914], ["Ge", 0.6264, 0.1236, 0.2914], ["Ge", 0.8736, 0.3764, 0.2914], ["Ge", 0.6264, 0.6236, 0.2914], ["Ge", 0.8736, 0.8764, 0.2914], ["Ge", 0.0014, 0.9986, 0.2489], ["Ge", 0.2486, 0.2514, 0.2489], ["Ge", 0.0014, 0.4986, 0.2489], ["Ge", 0.2486, 0.7514, 0.2489], ["Ge", 0.5014, 0.9986, 0.2489], ["Ge", 0.7486, 0.2514, 0.2489], ["Ge", 0.5014, 0.4986, 0.2489], ["Ge", 0.7486, 0.7514, 0.2489], ["Ge", 0.3736, 0.1236, 0.2072], ["Ge", 0.3736, 0.6236, 0.2072], ["Ge", 0.8736, 0.1236, 0.2072], ["Ge", 0.8736, 0.6236, 0.2072], ["Si", 0.1264, 0.3764, 0.2072], ["Si", 0.1264, 0.8764, 0.2072], ["Si", 0.6264, 0.3764, 0.2072], ["Si", 0.6264, 0.8764, 0.2072], ["Si", 0.2486, 0.9986, 0.1665], ["Si", 0.2486, 0.4986, 0.1665], ["Si", 0.7486, 0.9986, 0.1665], ["Si", 0.7486, 0.4986, 0.1665], ["Ge", 0.0014, 0.2514, 0.1665], ["Ge", 0.0014, 0.7514, 0.1665], ["Ge", 0.5014, 0.2514, 0.1665], ["Ge", 0.5014, 0.7514, 0.1665], ["Ge", 0.1264, 0.1236, 0.1249], ["Ge", 0.3736, 0.3764, 0.1249], ["Ge", 0.1264, 0.6236, 0.1249], ["Ge", 0.3736, 0.8764, 0.1249], ["Ge", 0.6264, 0.1236, 0.1249], ["Ge", 0.8736, 0.3764, 0.1249], ["Ge", 0.6264, 0.6236, 0.1249], ["Ge", 0.8736, 0.8764, 0.1249], ["Ge", 0.0009, 0.0054, 0.0816], ["Ge", 0.2549, 0.2505, 0.0797], ["Ge", 0.0119, 0.4869, 0.0844], ["Ge", 0.2468, 0.7615, 0.0802], ["Ge", 0.5103, 0.0022, 0.0782], ["Ge", 0.7579, 0.2451, 0.0833], ["Ge", 0.4946, 0.5059, 0.083], ["Ge", 0.7468, 0.7564, 0.0842], ["Ge", 0.3592, 0.103, 0.0352], ["Ge", 0.3696, 0.6305, 0.038], ["Ge", 0.8602, 0.1055, 0.0376], ["Ge", 0.8732, 0.6145, 0.0533], ["Si", 0.1351, 0.3834, 0.0365], ["Si", 0.1371, 0.9023, 0.0367], ["Si", 0.6312, 0.3814, 0.0487], ["Si", 0.6739, 0.8978, 0.0355], ["Si", 0.1816, 0.0119, 0.9712], ["Si", 0.2097, 0.5524, 0.9948], ["Si", 0.7893, 0.871, 0.9713], ["Si", 0.7497, 0.507, 0.01], ["Ge", 0.0215, 0.223, 0.0037], ["Ge", 0.0003, 0.7495, 0.0197], ["Ge", 0.5035, 0.2496, 0.0157], ["Ge", 0.5101, 0.7806, 0.012], ["Si", 0.6981, 0.3819, 0.6829], ["O", 0.5428, 0.1264, 0.6297], ["O", 0.8387, 0.8927, 0.6074], ["O", 0.2502, 0.3634, 0.4669], ["O", 0.2828, 0.2647, 0.8457], ["Si", 0.2699, 0.9129, 0.8168], ["O", 0.0051, 0.5197, 0.9314], ["O", 0.8899, 0.786, 0.5382], ["Si", 0.6504, 0.9905, 0.7993], ["Si", 0.8014, 0.2423, 0.7455], ["O", 0.801, 0.7822, 0.46], ["Si", 0.9569, 0.987, 0.9135], ["O", 0.7396, 0.5057, 0.6634], ["Si", 0.8697, 0.2273, 0.9206], ["Si", 0.2786, 0.5528, 0.6917], ["O", 0.9959, 0.7716, 0.6514], ["O", 0.4886, 0.8317, 0.4533], ["O", 0.0089, 0.2874, 0.5003], ["Si", 0.4386, 0.9521, 0.935], ["O", 0.3559, 0.6597, 0.7103], ["O", 0.7908, 0.4008, 0.527], ["O", 0.7354, 0.1865, 0.9326], ["O", 0.4371, 0.0563, 0.7009], ["O", 0.7666, 0.9705, 0.5343], ["O", 0.9904, 0.4282, 0.4442], ["Si", 0.6514, 0.64, 0.5699], ["Si", 0.1812, 0.4947, 0.767], ["O", 0.5991, 0.6198, 0.6139], ["O", 0.3864, 0.429, 0.5272], ["Si", 0.044, 0.2983, 0.7868], ["O", 0.1926, 0.8734, 0.8554], ["O", 0.1779, 0.3445, 0.5466], ["O", 0.6275, 0.8867, 0.8319], ["O", 0.8646, 0.918, 0.6904], ["O", 0.3488, 0.994, 0.5457], ["O", 0.6935, 0.7986, 0.944], ["O", 0.4211, 0.2087, 0.7837], ["O", 0.7867, 0.5888, 0.5684], ["Si", 0.5644, 0.2155, 0.7948], ["O", 0.8339, 0.1272, 0.7188], ["Si", 0.3176, 0.8792, 0.6417], ["O", 0.2561, 0.4609, 0.7278], ["O", 0.4362, 0.4692, 0.8731], ["O", 0.2453, 0.4555, 0.8078], ["O", 0.0528, 0.7778, 0.7275], ["O", 0.5674, 0.3404, 0.8183], ["O", 0.9373, 0.2746, 0.5713], ["Si", 0.6714, 0.6286, 0.6554], ["Si", 0.5336, 0.5766, 0.88], ["Si", 0.8629, 0.0443, 0.5079], ["O", 0.168, 0.2199, 0.7778], ["O", 0.1039, 0.6462, 1.0], ["O", 0.162, 0.852, 0.5421], ["Si", 0.5487, 0.3762, 0.8633], ["O", 0.0258, 0.8239, 0.4798], ["Si", 0.3267, 0.0627, 0.504], ["O", 0.3036, 0.0007, 0.9446], ["Si", 0.619, 0.245, 0.6173], ["Si", 0.1036, 0.7528, 0.6823], ["O", 0.8242, 0.4401, 0.9753], ["O", 0.4395, 0.8207, 0.6587], ["Si", 0.8691, 0.477, 0.9304], ["O", 0.327, 0.2006, 0.5156], ["O", 0.8202, 0.2806, 0.4463], ["O", 0.5333, 0.0619, 0.9372], ["O", 0.2826, 0.0532, 0.8169], ["Si", 0.5922, 0.193, 0.9306], ["O", 0.5532, 0.4261, 0.4726], ["O", 0.4887, 0.8336, 0.732], ["O", 0.0384, 0.1884, 0.4323], ["O", 0.5534, 0.3871, 0.6923], ["O", 0.4613, 0.8903, 0.8923], ["Si", 0.4852, 0.5102, 0.5051], ["O", 0.4002, 0.4802, 0.4071], ["O", 0.5448, 0.2778, 0.9663], ["Si", 0.2903, 0.1894, 0.8039], ["Si", 0.1292, 0.5592, 0.9111], ["O", 0.9974, 0.4848, 0.5496], ["O", 0.5379, 0.0131, 0.7698], ["O", 0.2658, 0.7782, 0.4605], ["O", 0.399, 0.8529, 0.8189], ["O", 0.1061, 0.6285, 0.4288], ["O", 0.5498, 0.2586, 0.8905], ["O", 0.1806, 0.4553, 0.8837], ["Si", 0.1072, 0.7635, 0.7719], ["O", 0.6662, 0.7829, 0.564], ["O", 0.2041, 0.869, 0.7769], ["O", 0.7883, 0.5942, 0.9207], ["O", 0.1561, 0.6172, 0.6773], ["O", 0.0592, 0.3298, 0.8338], ["O", 0.8917, 0.6034, 0.4953], ["O", 0.8734, 0.0193, 0.4601], ["O", 0.1035, 0.6812, 0.8864], ["Si", 0.7823, 0.9937, 0.7207], ["Si", 0.7897, 0.8582, 0.5631], ["O", 0.9969, 0.0174, 0.5245], ["Si", 0.5042, 0.8331, 0.8501], ["O", 0.8418, 0.9736, 0.9431], ["O", 0.4551, 0.8525, 0.9695], ["O", 0.5781, 0.6529, 0.6906], ["Si", 0.4219, 0.1139, 0.6568], ["O", 0.2076, 0.8476, 0.6709], ["O", 0.6926, 0.2392, 0.5766], ["O", 0.9698, 0.8816, 0.8807], ["O", 0.3729, 0.248, 0.6645], ["O", 0.62, 0.6227, 0.4278], ["Si", 0.3015, 0.8597, 0.5538], ["O", 0.651, 0.9795, 0.7018], ["O", 0.8994, 0.7831, 0.9801], ["O", 0.9111, 0.2488, 0.7775], ["O", 0.4355, 0.0511, 0.4728], ["O", 0.9316, 0.1194, 0.8949], ["Si", 0.4476, 0.3714, 0.6587], ["O", 0.3541, 0.4813, 0.6583], ["O", 0.0753, 0.977, 0.9409], ["O", 0.6449, 0.484, 0.8719], ["O", 0.7153, 0.2722, 0.6521], ["O", 0.0557, 0.4238, 0.7629], ["O", 0.6633, 0.2266, 0.7598], ["Si", 0.9605, 0.293, 0.4554], ["O", 0.5704, 0.5738, 0.5373], ["Si", 0.1934, 0.3782, 0.8446], ["O", 0.4247, 0.6122, 0.4776], ["O", 0.2296, 0.5576, 0.947], ["O", 0.9608, 0.2522, 0.9566], ["O", 0.7906, 0.3617, 0.7191], ["Si", 0.9046, 0.7478, 0.4919], ["O", 0.5227, 0.6909, 0.8524], ["Si", 0.0959, 0.9243, 0.5074], ["O", 0.548, 0.6265, 0.9248], ["Si", 0.3956, 0.7527, 0.4795], ["Si", 0.5251, 0.9703, 0.7245], ["Si", 0.8659, 0.5233, 0.5347], ["O", 0.633, 0.116, 0.8235], ["O", 0.855, 0.3614, 0.9017], ["O", 0.0275, 0.7673, 0.8134], ["Si", 0.4666, 0.739, 0.6972], ["O", 0.7655, 0.7341, 0.656], ["O", 0.1992, 0.0092, 0.4863], ["O", 0.3301, 0.0222, 0.6359], ["Si", 0.0701, 0.7979, 0.8591], ["Si", 0.8058, 0.2722, 0.5491], ["O", 0.1567, 0.1454, 0.9876], ["O", 0.8097, 0.1745, 0.5146], ["Si", 0.866, 0.8333, 0.6509], ["O", 0.5217, 0.3545, 0.6171], ["O", 0.3058, 0.8181, 0.5989], ["O", 0.7644, 0.9646, 0.7695], ["O", 0.6646, 0.6104, 0.9891], ["Si", 0.6771, 0.6559, 0.943], ["Si", 0.0348, 0.3462, 0.5432], ["O", 0.1684, 0.6353, 0.7714], ["O", 0.3863, 0.7775, 0.5266], ["Si", 0.2839, 0.3359, 0.5136]]}, "structure_after_r2scan": {"lattice_angstrom": [[11.229, 0.0, 0.0], [0.0, 11.229, 0.0], [0.0, 0.0, 33.716]], "sites_fractional": [["Ge", 0.9697, 0.0423, 0.4169], ["Ge", 0.285, 0.3316, 0.4154], ["Ge", 0.0137, 0.5122, 0.4032], ["Ge", 0.204, 0.7295, 0.4137], ["Ge", 0.4736, 0.9674, 0.4272], ["Ge", 0.7075, 0.2007, 0.4207], ["Ge", 0.5593, 0.4724, 0.4219], ["Ge", 0.7236, 0.7255, 0.4155], ["Ge", 0.3714, 0.1289, 0.3827], ["Ge", 0.3532, 0.6137, 0.3752], ["Ge", 0.8451, 0.1306, 0.3682], ["Ge", 0.861, 0.6232, 0.3715], ["Si", 0.1315, 0.3802, 0.3668], ["Si", 0.1116, 0.8943, 0.3795], ["Si", 0.6486, 0.354, 0.3724], ["Si", 0.6222, 0.8795, 0.3789], ["Si", 0.2447, 0.0057, 0.3367], ["Si", 0.2484, 0.4991, 0.328], ["Si", 0.7398, 0.9901, 0.3314], ["Si", 0.745, 0.4944, 0.3315], ["Ge", 0.9973, 0.246, 0.3325], ["Ge", 0.9986, 0.7571, 0.3352], ["Ge", 0.4994, 0.2478, 0.3354], ["Ge", 0.4981, 0.7472, 0.3372], ["Ge", 0.1264, 0.1236, 0.2914], ["Ge", 0.3736, 0.3764, 0.2914], ["Ge", 0.1264, 0.6236, 0.2914], ["Ge", 0.3736, 0.8764, 0.2914], ["Ge", 0.6264, 0.1236, 0.2914], ["Ge", 0.8736, 0.3764, 0.2914], ["Ge", 0.6264, 0.6236, 0.2914], ["Ge", 0.8736, 0.8764, 0.2914], ["Ge", 0.0014, 0.9986, 0.2489], ["Ge", 0.2486, 0.2514, 0.2489], ["Ge", 0.0014, 0.4986, 0.2489], ["Ge", 0.2486, 0.7514, 0.2489], ["Ge", 0.5014, 0.9986, 0.2489], ["Ge", 0.7486, 0.2514, 0.2489], ["Ge", 0.5014, 0.4986, 0.2489], ["Ge", 0.7486, 0.7514, 0.2489], ["Ge", 0.3736, 0.1236, 0.2072], ["Ge", 0.3736, 0.6236, 0.2072], ["Ge", 0.8736, 0.1236, 0.2072], ["Ge", 0.8736, 0.6236, 0.2072], ["Si", 0.1264, 0.3764, 0.2072], ["Si", 0.1264, 0.8764, 0.2072], ["Si", 0.6264, 0.3764, 0.2072], ["Si", 0.6264, 0.8764, 0.2072], ["Si", 0.2486, 0.9986, 0.1665], ["Si", 0.2486, 0.4986, 0.1665], ["Si", 0.7486, 0.9986, 0.1665], ["Si", 0.7486, 0.4986, 0.1665], ["Ge", 0.0014, 0.2514, 0.1665], ["Ge", 0.0014, 0.7514, 0.1665], ["Ge", 0.5014, 0.2514, 0.1665], ["Ge", 0.5014, 0.7514, 0.1665], ["Ge", 0.1264, 0.1236, 0.1249], ["Ge", 0.3736, 0.3764, 0.1249], ["Ge", 0.1264, 0.6236, 0.1249], ["Ge", 0.3736, 0.8764, 0.1249], ["Ge", 0.6264, 0.1236, 0.1249], ["Ge", 0.8736, 0.3764, 0.1249], ["Ge", 0.6264, 0.6236, 0.1249], ["Ge", 0.8736, 0.8764, 0.1249], ["Ge", 0.0009, 0.0017, 0.0821], ["Ge", 0.2521, 0.2496, 0.0792], ["Ge", 0.012, 0.485, 0.0848], ["Ge", 0.2475, 0.7562, 0.0791], ["Ge", 0.5124, 0.0052, 0.0777], ["Ge", 0.7569, 0.2427, 0.0843], ["Ge", 0.4914, 0.5057, 0.0835], ["Ge", 0.7485, 0.7546, 0.0837], ["Ge", 0.3494, 0.0944, 0.0347], ["Ge", 0.3622, 0.6171, 0.0353], ["Ge", 0.8474, 0.0917, 0.0399], ["Ge", 0.8697, 0.6058, 0.0523], ["Si", 0.1222, 0.3728, 0.0346], ["Si", 0.128, 0.8912, 0.0359], ["Si", 0.6244, 0.3747, 0.0506], ["Si", 0.677, 0.8991, 0.034], ["Si", 0.1626, 0.9957, 0.9715], ["Si", 0.1953, 0.54, 0.9924], ["Si", 0.775, 0.8529, 0.9691], ["Si", 0.7428, 0.4937, 0.0113], ["Ge", 0.0012, 0.208, 0.0029], ["Ge", 0.9923, 0.7385, 0.0166], ["Ge", 0.4999, 0.2384, 0.0172], ["Ge", 0.5054, 0.771, 0.0138], ["Si", 0.6792, 0.3776, 0.6838], ["O", 0.5428, 0.115, 0.6307], ["O", 0.8296, 0.8894, 0.6065], ["O", 0.2463, 0.3693, 0.4651], ["O", 0.2435, 0.2325, 0.8435], ["Si", 0.2573, 0.8731, 0.8178], ["O", 0.9904, 0.4885, 0.9327], ["O", 0.8806, 0.7725, 0.5386], ["Si", 0.6333, 0.9717, 0.801], ["Si", 0.7597, 0.2218, 0.7461], ["O", 0.7833, 0.7717, 0.4619], ["Si", 0.9433, 0.9667, 0.9119], ["O", 0.7306, 0.5032, 0.6691], ["Si", 0.8508, 0.2016, 0.9172], ["Si", 0.2584, 0.5317, 0.6877], ["O", 0.9876, 0.7714, 0.6502], ["O", 0.4643, 0.816, 0.4465], ["O", 0.009, 0.2772, 0.5002], ["Si", 0.421, 0.9338, 0.9373], ["O", 0.3483, 0.6233, 0.7087], ["O", 0.7843, 0.3876, 0.5277], ["O", 0.7136, 0.157, 0.9208], ["O", 0.4393, 0.051, 0.7015], ["O", 0.7585, 0.9569, 0.5318], ["O", 1.0, 0.4218, 0.4449], ["Si", 0.645, 0.6281, 0.5717], ["Si", 0.1441, 0.4557, 0.7607], ["O", 0.5929, 0.6058, 0.616], ["O", 0.3866, 0.4136, 0.526], ["Si", 0.008, 0.2602, 0.7841], ["O", 0.1831, 0.8293, 0.8563], ["O", 0.1759, 0.3403, 0.5457], ["O", 0.6188, 0.8692, 0.8344], ["O", 0.8506, 0.9106, 0.6904], ["O", 0.3254, 0.9934, 0.545], ["O", 0.6796, 0.777, 0.9423], ["O", 0.3846, 0.1688, 0.7837], ["O", 0.7796, 0.5754, 0.5693], ["Si", 0.5252, 0.1906, 0.7962], ["O", 0.7804, 0.1125, 0.7157], ["Si", 0.3086, 0.8639, 0.6401], ["O", 0.223, 0.4358, 0.7214], ["O", 0.4079, 0.4575, 0.8752], ["O", 0.2114, 0.4186, 0.8015], ["O", 0.0436, 0.7688, 0.7265], ["O", 0.5139, 0.3133, 0.8204], ["O", 0.9359, 0.264, 0.5709], ["Si", 0.663, 0.6241, 0.6577], ["Si", 0.5159, 0.5546, 0.882], ["Si", 0.8565, 0.032, 0.506], ["O", 0.1291, 0.1762, 0.7773], ["O", 0.1008, 0.6471, 0.9929], ["O", 0.1526, 0.8357, 0.5386], ["Si", 0.5103, 0.3537, 0.8654], ["O", 0.0104, 0.8101, 0.4781], ["Si", 0.3119, 0.0524, 0.5011], ["O", 0.2849, 0.9804, 0.9452], ["Si", 0.613, 0.2358, 0.6165], ["Si", 0.0936, 0.746, 0.6812], ["O", 0.8109, 0.4199, 0.9765], ["O", 0.4239, 0.7902, 0.6553], ["Si", 0.8527, 0.4515, 0.931], ["O", 0.3098, 0.1923, 0.5081], ["O", 0.8231, 0.2814, 0.4466], ["O", 0.5123, 0.0453, 0.9403], ["O", 0.244, 0.014, 0.816], ["Si", 0.5746, 0.1717, 0.9302], ["O", 0.5556, 0.425, 0.4721], ["O", 0.4359, 0.821, 0.7297], ["O", 0.0383, 0.1815, 0.432], ["O", 0.5329, 0.3848, 0.6886], ["O", 0.4497, 0.8723, 0.8947], ["Si", 0.4824, 0.5014, 0.5053], ["O", 0.3963, 0.4717, 0.4062], ["O", 0.563, 0.2542, 0.9695], ["Si", 0.2523, 0.1504, 0.8033], ["Si", 0.1093, 0.5297, 0.9098], ["O", 0.9906, 0.4755, 0.5487], ["O", 0.521, 0.982, 0.7709], ["O", 0.2482, 0.759, 0.4629], ["O", 0.3933, 0.8345, 0.8215], ["O", 0.0889, 0.6312, 0.4259], ["O", 0.5071, 0.2399, 0.8944], ["O", 0.153, 0.4306, 0.8789], ["Si", 0.0882, 0.7315, 0.7709], ["O", 0.6592, 0.7712, 0.5657], ["O", 0.2062, 0.8103, 0.7784], ["O", 0.7719, 0.568, 0.9202], ["O", 0.1436, 0.6103, 0.6742], ["O", 0.0236, 0.3055, 0.8298], ["O", 0.8773, 0.5908, 0.495], ["O", 0.8689, 0.0121, 0.4581], ["O", 0.0738, 0.6505, 0.8857], ["Si", 0.7579, 0.9721, 0.721], ["Si", 0.7813, 0.8488, 0.5625], ["O", 0.989, 0.0021, 0.5232], ["Si", 0.4964, 0.8145, 0.8534], ["O", 0.8245, 0.9544, 0.9396], ["O", 0.4399, 0.8348, 0.9714], ["O", 0.5731, 0.6564, 0.6934], ["Si", 0.4202, 0.1009, 0.6568], ["O", 0.2002, 0.8385, 0.6706], ["O", 0.6913, 0.2244, 0.577], ["O", 0.958, 0.8609, 0.8792], ["O", 0.3633, 0.2325, 0.6619], ["O", 0.6061, 0.6219, 0.4244], ["Si", 0.2896, 0.8548, 0.5516], ["O", 0.631, 0.9261, 0.7046], ["O", 0.8884, 0.7685, 0.9773], ["O", 0.8727, 0.2135, 0.7769], ["O", 0.4273, 0.0301, 0.4733], ["O", 0.9213, 0.0979, 0.8917], ["Si", 0.4312, 0.3586, 0.6543], ["O", 0.3305, 0.462, 0.6529], ["O", 0.0578, 0.957, 0.9408], ["O", 0.6172, 0.4526, 0.8718], ["O", 0.7047, 0.275, 0.6512], ["O", 0.0254, 0.375, 0.7555], ["O", 0.6222, 0.2111, 0.7612], ["Si", 0.9632, 0.2874, 0.4551], ["O", 0.563, 0.5639, 0.539], ["Si", 0.1589, 0.3499, 0.8404], ["O", 0.4181, 0.6042, 0.4793], ["O", 0.2142, 0.5278, 0.9441], ["O", 0.9297, 0.2192, 0.9563], ["O", 0.7564, 0.3467, 0.7228], ["Si", 0.8908, 0.7352, 0.4919], ["O", 0.5176, 0.6725, 0.8557], ["Si", 0.0852, 0.9089, 0.5044], ["O", 0.5345, 0.5989, 0.9271], ["Si", 0.383, 0.7428, 0.4784], ["Si", 0.5031, 0.9462, 0.7255], ["Si", 0.8572, 0.5114, 0.5349], ["O", 0.603, 0.0967, 0.8243], ["O", 0.8385, 0.3392, 0.9011], ["O", 0.01, 0.7457, 0.8123], ["Si", 0.4457, 0.7196, 0.6964], ["O", 0.7601, 0.7258, 0.6539], ["O", 0.1876, 0.9937, 0.4826], ["O", 0.3323, 0.0055, 0.6364], ["Si", 0.0523, 0.7692, 0.8587], ["Si", 0.8037, 0.2591, 0.5491], ["O", 0.1355, 0.1314, 0.9857], ["O", 0.8072, 0.1629, 0.5143], ["Si", 0.8562, 0.8292, 0.65], ["O", 0.5092, 0.3391, 0.6136], ["O", 0.2896, 0.8114, 0.5966], ["O", 0.7486, 0.953, 0.7708], ["O", 0.6593, 0.5968, 0.99], ["Si", 0.6647, 0.6343, 0.9434], ["Si", 0.0322, 0.3379, 0.5428], ["O", 0.1117, 0.5924, 0.7663], ["O", 0.3839, 0.7821, 0.5246], ["Si", 0.2776, 0.3304, 0.5109]]}, "definitions": "The barrier for holes is the channel's valence edge less the insulator's, and that for electrons is the insulator's conduction edge less the channel's. By our own rule, the glass's valence edge passes over one filled level for every 20 anions, which in oxides usually puts it 0.2 to 0.7 eV under the highest, and with nitrogen can put it further. Its conduction edge passes over up to as many empty levels that are spread over fewer than ten atoms.", "run_times": ["r²SCAN and HSE06 on the channel's crystal in our DFT code (8 atoms): 227 s on 16 vCPUs (AMD EPYC).", "melt, quench and vibrations of the glass with PET-MAD, 6 runs (117 atoms): 2,438 to 2,602 s each on 4 vCPUs (AMD EPYC).", "r²SCAN relaxation of the glass in our DFT code, 6 runs (117 atoms): 114 to 294 s each on 16 vCPUs (AMD EPYC, Intel Xeon).", "levels of the glass in our DFT code, once with HSE06 and twice with dielectric-dependent PBE0, 6 runs (117 atoms): 205 to 374 s each on 16 vCPUs (AMD EPYC, Intel Xeon).", "melt and quench of the insulator on the channel with PET-MAD, 10 runs (242 atoms): 993 to 1,383 s each on 16 vCPUs (AMD EPYC).", "r²SCAN relaxation of the stack in our DFT code, 10 runs (242 atoms): 190 to 1,127 s each on 16 vCPUs (AMD EPYC, Intel Xeon)."]}